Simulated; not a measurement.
{"formula": "ZnS", "space_group": "R3m", "property": "electric field gradients and quadrupole couplings", "method": {"name": "r²SCAN", "program": "dft", "known_error": "In our tests on 74 crystals, 83 quadrupole couplings of various elements lay typically 10% from the measured ones, and within 25% four times in five, though small ones can be far off."}, "notes": ["The gradients are for atoms at rest. Vzz is the tensor's principal value of largest size. A coupling is the size of eQVzz/h, for the isotope's tabulated quadrupole moment Q (Stone, IAEA, INDC(NDS)-0833, 2021). A site's number counts its element's sites in the structure's order.", "The remaining notes are on the crystal's structure and ground state.", "A crystal with this formula and space group has been made, but this one began from another, predicted structure, and needn't have the same arrangement of atoms.", "The gap in r²SCAN is typically 20 to 30% too narrow, by our tests."], "values": {"sites": {"Zn1": {"Vzz_1e21_V_per_m2": 0.047, "asymmetry": 0.0, "Vzz_axis": "along c (towards a neighbouring S)", "isotope": "67Zn", "quadrupole_coupling_size_MHz": 0.139, "highest_NQR_line_MHz": 0.042}, "Zn2": {"Vzz_1e21_V_per_m2": 0.078, "asymmetry": 0.0, "Vzz_axis": "along c (towards a neighbouring S)", "isotope": "67Zn", "quadrupole_coupling_size_MHz": 0.229, "highest_NQR_line_MHz": 0.069}, "Zn3": {"Vzz_1e21_V_per_m2": 0.06, "asymmetry": 0.0, "Vzz_axis": "along c (towards a neighbouring S)", "isotope": "67Zn", "quadrupole_coupling_size_MHz": 0.176, "highest_NQR_line_MHz": 0.053}, "Zn4": {"Vzz_1e21_V_per_m2": -0.056, "asymmetry": 0.0, "Vzz_axis": "along c (towards a neighbouring S)", "isotope": "67Zn", "quadrupole_coupling_size_MHz": 0.165, "highest_NQR_line_MHz": 0.05}, "Zn5": {"Vzz_1e21_V_per_m2": -0.058, "asymmetry": 0.0, "Vzz_axis": "along c (towards a neighbouring S)", "isotope": "67Zn", "quadrupole_coupling_size_MHz": 0.17, "highest_NQR_line_MHz": 0.051}, "S1": {"Vzz_1e21_V_per_m2": 0.091, "asymmetry": 0.0, "isotope": "33S", "quadrupole_coupling_size_MHz": 0.153, "highest_NQR_line_MHz": 0.076}, "S2": {"Vzz_1e21_V_per_m2": 0.101, "asymmetry": 0.0, "isotope": "33S", "quadrupole_coupling_size_MHz": 0.169, "highest_NQR_line_MHz": 0.085}, "S3": {"Vzz_1e21_V_per_m2": 0.026, "asymmetry": 0.0, "isotope": "33S", "quadrupole_coupling_size_MHz": 0.043, "highest_NQR_line_MHz": 0.022}, "S4": {"Vzz_1e21_V_per_m2": 0.21, "asymmetry": 0.0, "isotope": "33S", "quadrupole_coupling_size_MHz": 0.357, "highest_NQR_line_MHz": 0.179}, "S5": {"Vzz_1e21_V_per_m2": 0.21, "asymmetry": 0.0, "isotope": "33S", "quadrupole_coupling_size_MHz": 0.357, "highest_NQR_line_MHz": 0.179}}}, "structure": {"cell": {"a": 3.809, "c": 46.738}, "sites": [["Zn", "3a", 0, 0, 0], ["Zn", "3a", 0, 0, 0.1334], ["Zn", "3a", 0, 0, 0.2668], ["Zn", "3a", 0, 0, 0.5334], ["Zn", "3a", 0, 0, 0.7334], ["S", "3a", 0, 0, 0.0499], ["S", "3a", 0, 0, 0.1833], ["S", "3a", 0, 0, 0.3167], ["S", "3a", 0, 0, 0.5834], ["S", "3a", 0, 0, 0.7834]], "relaxed_in": "r²SCAN", "starting_structure": "a calculated one from the Materials Project"}, "ground_state": {"method": "r²SCAN", "program": "dft", "energy_above_hull_meV_per_atom": 0, "magnetic_order": "none"}, "run_times": {"this_property": ["r²SCAN single point with electric field gradients (10 atoms, 200 k-points): 15 s on 4 vCPUs (Intel Xeon)."]}}